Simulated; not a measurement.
{"formula": "Ba3Cu2Al2F16", "space_group": "P2_1", "property": "relaxed structure and formation energy", "method": {"name": "r²SCAN", "program": "dft", "known_error": "On oxides and halides in our tests, it missed measured formation enthalpies by 0.07 eV per atom and volumes by 1% on average. Its competing phases and elements may have used any of our builds. Put on one zero, their energies agreed within 0.13 meV per atom in nine of ten, but about one magnetic run in fifty ended in another state."}, "notes": ["A learned potential took the relaxation's first steps, and DFT finished it. No distortion of lower symmetry was looked for, except any that an order of spins or orbitals brings, so the crystal may be unstable against one.", "The hull is built from a list of measured and predicted phases of these elements, in the same method. Most of those were relaxed by a learned potential and then loosely by DFT, which in a few left the potential's cell as it was.", "In our tests the cohesive energies of 22 transition metals missed by 0.4 eV per atom on average, and a compound carries its elements' errors in proportion.", "A label such as Ba1 counts that element's sites, in the structure's order.", "The formation energy is relative to bcc Ba, fcc Cu, fcc Al and F₂ molecules.", "Our list of phases has no other structure of this formula, so none was compared.", "r²SCAN can choose the wrong magnetic order, or give one to a crystal that really has none."], "caution": "Some of these results are doubtful; see the notes after them.", "values": {"formation_energy_eV_per_atom": -3.514, "energy_above_hull_meV_per_atom": 0, "cohesive_energy_eV_per_atom": 5.04, "band_gap_eV": 1.7, "gap_is_direct": true, "least_direct_gap_eV": 1.7, "density_g_per_cm3": 4.82, "volume_Å3_per_atom": 13.45, "magnetic_order": "ferrimagnetic", "kind_of_order_is_decided_in_this_method": true, "net_moment_μB_per_formula_unit": 0.0, "dimensions_of_bonding": 3, "is_polar": true, "nearest_neighbours_Å": {"Al–F": 1.77, "Cu–F": 1.85, "Ba–F": 2.61}, "neighbours": {"Ba1": "11 F at 2.61 to 3.18 Å [1 more F at 3.27 Å]", "Ba2": "11 F at 2.61 to 3.08 Å [1 more F at 3.36 Å]", "Ba3": "12 F at 2.68 to 3.11 Å [2 more F at 3.66 to 3.71 Å]", "Cu1": "6 F (4 at 1.88 to 1.97 and 2 at 2.31 to 2.32 Å) [CuF₆ octahedron, uneven bonds, angles 76 to 111°]", "Cu2": "6 F at 1.85 to 2.44 Å [CuF₆ octahedron, uneven bonds, angles 78 to 116°]", "Al1 and Al2": "6 F at 1.77 to 1.87 Å [AlF₆ octahedron, angles 85 to 96°]", "F1": "1 Al at 1.85 Å, 1 Cu at 1.95 Å (Al–F–Cu 126°) and 1 Ba at 2.99 Å", "F2 and F16": "1 Cu at 1.85 to 1.88 Å and 2 Ba at 2.61 to 2.72 Å", "F3 and F8": "1 Al at 1.78 Å and 2 Ba at 2.70 to 2.82 Å", "F4, F6, F7 and F13": "1 Al at 1.78 to 1.83 Å and 3 Ba at 2.68 to 3.18 Å", "F5": "1 Al at 1.80 Å, 2 Cu at 2.31 and 2.44 Å and 1 Ba at 2.82 Å", "F9": "1 Al at 1.83 Å, 1 Cu at 2.23 Å (Al–F–Cu 120°) and 2 Ba at 2.68 and 2.77 Å", "F10": "1 Al at 1.77 Å and 3 Ba (1 at 2.72, 1 at 3.07 and 1 at 3.10 Å)", "F11": "2 Cu at 1.86 and 2.32 Å (91° apart) and 2 Ba at 2.61 and 2.92 Å", "F12 and F14": "2 Cu at 1.93 to 2.01 Å (99 to 110° apart) and 2 Ba at 2.86 to 3.08 Å", "F15": "2 Al at 1.85 and 1.87 Å (159° apart) and 1 Ba at 3.11 Å"}, "shortest_distances_of_other_pairs_Å": {"Cu–Cu": 3.0, "Cu–Al": 3.39, "Ba–Cu": 3.62, "Ba–Al": 3.64, "Al–Al": 3.67}, "lowest_mixture_of_other_formulas": [{"formula": "Ba3Al2F12", "space_group": "Pnnm", "share_of_atoms": 0.739, "formation_energy_eV_per_atom": -4.107, "structure_is_from": "the Materials Project"}, {"formula": "CuF2", "space_group": "P2_1/c", "share_of_atoms": 0.261, "formation_energy_eV_per_atom": -1.833, "structure_is_from": "the Materials Project"}], "energy_above_that_mixture_meV_per_atom": 0}, "measured": ["Measured at an unlisted temperature: a = 7.334 Å, b = 5.320 Å, c = 16.022 Å and β = 96.34° (Gredin et al., Zeitschrift für anorganische und allgemeine Chemie 629, 1960, 2003; COD 1533455). The relaxed volume is 0.5% smaller. In the measured cell, the relaxed fractional coordinates put every atom within 0.05 Å of its measured place.", "Measured: volume 13.51 Å³/atom (diffraction)."], "structure": {"cell": {"a": 7.342, "b": 5.305, "c": 15.983, "beta": 96.51}, "sites": [["Ba", "2a", 0.165, 0, 0.1146], ["Ba", "2a", 0.2532, 0.0716, 0.53], ["Ba", "2a", 0.3111, 0.019, 0.8163], ["Cu", "2a", 0.2157, 0.5481, 0.3047], ["Cu", "2a", 0.4375, 0.0726, 0.3291], ["Al", "2a", 0.0804, 0.5816, 0.6593], ["Al", "2a", 0.33, 0.5256, 0.9755], ["F", "2a", 0.0337, 0.3868, 0.3663], ["F", "2a", 0.0518, 0.6318, 0.2099], ["F", "2a", 0.0571, 0.6328, 0.7675], ["F", "2a", 0.1022, 0.56, 0.5464], ["F", "2a", 0.1379, 0.9282, 0.3623], ["F", "2a", 0.1435, 0.7358, 0.9471], ["F", "2a", 0.1851, 0.2585, 0.956], ["F", "2a", 0.2089, 0.2995, 0.678], ["F", "2a", 0.2925, 0.7644, 0.6707], ["F", "2a", 0.3015, 0.5362, 0.0841], ["F", "2a", 0.367, 0.2534, 0.2307], ["F", "2a", 0.3893, 0.3945, 0.3894], ["F", "2a", 0.4001, 0.5148, 0.8727], ["F", "2a", 0.4057, 0.7614, 0.2632], ["F", "2a", 0.4699, 0.8206, 0.9925], ["F", "2a", 0.4997, 0.4195, 0.5674]], "relaxed_in": "r²SCAN", "before_relaxation": {"source": "a measured one from the Crystallography Open Database", "space_group": "P2_1", "cell": {"a": 7.334, "b": 5.32, "c": 16.022, "beta": 96.34}, "sites": [["Ba", "2a", 0.1645, 0, 0.1144], ["Ba", "2a", 0.2555, 0.0689, 0.53], ["Ba", "2a", 0.3098, 0.0194, 0.8155], ["Cu", "2a", 0.2158, 0.5458, 0.3039], ["Cu", "2a", 0.4403, 0.0699, 0.3296], ["Al", "2a", 0.0791, 0.5793, 0.6592], ["Al", "2a", 0.3319, 0.5223, 0.9759], ["F", "2a", 0.0324, 0.3828, 0.3643], ["F", "2a", 0.0532, 0.6307, 0.2085], ["F", "2a", 0.057, 0.63, 0.7671], ["F", "2a", 0.101, 0.5603, 0.5468], ["F", "2a", 0.1404, 0.9238, 0.3606], ["F", "2a", 0.1492, 0.7363, 0.9475], ["F", "2a", 0.1829, 0.2619, 0.9557], ["F", "2a", 0.208, 0.2967, 0.6771], ["F", "2a", 0.2929, 0.7546, 0.6702], ["F", "2a", 0.3022, 0.5357, 0.0826], ["F", "2a", 0.365, 0.2513, 0.2321], ["F", "2a", 0.39, 0.3933, 0.3894], ["F", "2a", 0.4034, 0.514, 0.8741], ["F", "2a", 0.4074, 0.7587, 0.2634], ["F", "2a", 0.4724, 0.8137, 0.9927], ["F", "2a", 0.4997, 0.4168, 0.5665]]}}, "notes_on_the_results": {"notes": ["Through its 11 F, Ba1 shares faces with 2 Ba, edges with 5 Ba, 2 Cu and 3 Al, and corners with 2 Ba, 1 Cu and 2 Al. Through its 11 F, Ba2 shares faces with 1 Cu and 1 Al, edges with 5 Ba, 1 Cu and 2 Al, and corners with 2 Ba and 5 Cu. Through its 12 F, Ba3 shares faces with 2 Ba and 1 Al, edges with 4 Ba, 2 Cu and 3 Al, and corners with 2 Ba, 2 Cu and 1 Al. Through its 6 F, Cu1 shares edges with 2 Ba and 2 Cu, and corners with 6 Ba and 2 Al. Through its 6 F, Cu2 shares a face with 1 Ba, edges with 3 Ba and 2 Cu, and corners with 2 Ba and 2 Al. Through its 6 F, Al1 shares a face with 1 Ba, edges with 3 Ba, and corners with 2 Ba and 4 Cu. Through its 6 F, Al2 shares a face with 1 Ba, edges with 5 Ba, and corners with 1 Ba and 2 Al (Al–F–Al 159°).", "The relaxed crystal is itself among the listed phases, one from the Materials Project, and the Materials Project or the COD lists a sample in its space group.", "Its opposed Cu moments are equal, as in an antiferromagnet, and it counts as ferrimagnetic only because no symmetry relates their sites.", "The band gap is direct, at the zone-boundary point k = (0, 0, 0.5). Both edges of the gap belong to the spin of the negative moments. The valence bands are as high at Γ, to within 0.01 eV. The conduction bands are as low at the zone-boundary point k = (0.5, 0, 0), to within 0.01 eV. Here k is in the reciprocal axes of the conventional cell.", "Without a U, the gap in r²SCAN of a compound with moments on an open d shell can be several times too narrow."]}, "run_times": {"relaxation_and_ground_state": ["The learned potential PET-MAD, first guess at the structure, which DFT may not use (46 atoms): 20 s on 4 vCPUs (AMD EPYC).", "r²SCAN single point, 29 runs: from 17 s (46 atoms, 18 k-points, light settings) to 2.0 min (46 atoms, 60 k-points, spin-polarised) on 16 vCPUs (AMD EPYC), summing to 23 min.", "r²SCAN relaxation (46 atoms, 18 k-points, spin-polarised, 6 steps): 58 s on 16 vCPUs (AMD EPYC).", "r²SCAN single point with band energies, 2 runs (46 atoms, 60 k-points, spin-polarised): 1.9 min (bands at 16 k-points) and 3.3 min (bands at 59 k-points) on 16 vCPUs (AMD EPYC).", "Together these used 7.9 vCPU-hours."]}}